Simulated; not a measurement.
{"formula": "PtCrPaO6", "space_group": "P-31c", "property": "orbital make-up of the electronic states", "method": {"name": "r²SCAN, with Löwdin's projections of the states", "program": "our DFT code", "known_error": "In our tests on 61 crystals, our DFT code and VASP agreed within 0.05 eV on a centre and 1 point on a share nine times in ten, but another choice of orbitals often changes a share by 10 to 60% of itself, and typically moves a centre by 0.1 eV, or by 0.3 for an early metal's d and 0.7 for a metal's p."}, "notes": ["Our DFT code projects the states on free atoms' orbitals, made orthogonal by Löwdin's method, and our own script averages over energy, so counts and shares are approximate.", "A shell's centre is the mean energy of the middle 80% of its filled states, over all its element's atoms, and its marks are the means around their 10% and 90% points. Its count includes its share of the bonds, so a formally empty shell has one too.", "What a shell has below the lowest energy that is counted, as in the 2s bands of N, O and F, is left out, so its count can be short.", "Energies are from the valence-band top, and states are counted down to −12 eV. A shell may have gaps between its marks, so its centre is a mean and needn't be a level. Weight in a distant band can pull a mark far out, and the centre too.", "In reality the 5f states of Pa are much changed by spin–orbit coupling and by correlation, which are left out, so their figures are only a rough guide.", "The shares of the highest filled and the lowest empty state are means over any states that are degenerate with them. Those within 0.3 eV can differ, since a flatter band nearby can outweigh that state.", "The rest of the states lies in shells that aren't named, such as most elements' outer s, or in no orbital, as between the atoms. Most metals' empty p shells aren't projected on, so their neighbours' counts and shares take in part of that weight.", "The d shell of Pa is wide enough to take in part of the neighbours' states, so its weight in the filled states can be too high.", "These states are calculated without spin–orbit coupling, which would split Pt 5d.", "The remaining notes are on the crystal's structure and ground state.", "Few compounds of Pa have been made, so a missing competing phase is likelier than usual.", "r²SCAN can choose the wrong magnetic order, or give one to a crystal that really has none."], "caution": "The crystal's structure or ground state is in some doubt; see the notes after the results.", "values": {"filled_shells": {"Pt 5d": {"electrons_per_atom": 7.6, "centre_eV": -4.36, "lower_mark_eV": -6.7, "upper_mark_eV": -1.0}, "Cr 3d": {"electrons_per_atom": 4.0, "centre_eV": -1.91, "lower_mark_eV": -5.3, "upper_mark_eV": -0.1}, "Pa 6d": {"electrons_per_atom": 1.6, "centre_eV": -4.49, "lower_mark_eV": -6.6, "upper_mark_eV": -1.5}, "Pa 5f": {"electrons_per_atom": 1.6, "centre_eV": -2.49, "lower_mark_eV": -5.2, "upper_mark_eV": -0.7}, "O 2p": {"electrons_per_atom": 4.7, "centre_eV": -3.41, "lower_mark_eV": -6.3, "upper_mark_eV": -1.0}}, "shares_within_0.3_eV_of_the_valence_band_top_percent": {"Cr 3d": 47, "O 2p": 38, "Pt 5d": 8, "Pa 5f": 4, "Pa 6d": 1, "the rest": 3}, "shares_within_0.3_eV_of_the_conduction_band_bottom_percent": {"Pt 5d": 32, "O 2p": 26, "Cr 3d": 26, "Pa 5f": 7, "Pa 6d": 1, "the rest": 8}, "shares_of_the_highest_filled_state_percent": {"Cr 3d": 52, "O 2p": 38, "Pa 5f": 3, "Pt 5d": 3, "Pa 6d": 1, "the rest": 3}, "shares_of_the_lowest_empty_state_percent": {"Pt 5d": 31, "Cr 3d": 30, "O 2p": 21, "Pa 5f": 8, "Pa 6d": 1, "the rest": 9}}, "structure": {"cell": {"a": 5.242, "c": 8.842}, "sites": [["Pt", "2c", "1/3", "2/3", 0.25], ["Cr", "2b", 0, 0, 0], ["Pa", "2d", "2/3", "1/3", 0.25], ["O", "12i", 0.0212, 0.3337, 0.122]], "relaxed_in": "r²SCAN", "starting_structure": "a calculated one from the Alexandria database"}, "ground_state": {"method": "r²SCAN", "program": "our DFT code", "energy_above_hull_meV_per_atom": 149, "magnetic_order": "antiferromagnetic"}, "notes_on_the_results": {"notes": ["The remaining notes are on the crystal's structure and ground state.", "Without a U, the gap in r²SCAN of a compound with moments on an open d shell can be several times too narrow."]}, "run_times": {"this_property": ["Our DFT code, r²SCAN single point with density of states (18 atoms, 108 k-points, 1,008-point k-mesh for the density of states, spin-polarised): 75 s on 16 vCPUs (Intel Xeon)."]}}